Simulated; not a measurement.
{"formula": "Tl2BiAuCl6", "space_group": "P1", "property": "relaxed structure and formation energy", "method": {"name": "r²SCAN+rVV10", "program": "dft"}, "notes": ["The values with spin–orbit coupling rest on a further run, with no atom moved. All the others leave it out. In our tests on four compounds of Pb, formation energies lay 0.12 eV per atom below measured enthalpies on average without the coupling, and 0.03 below with it.", "The hull is built from a list of measured and predicted phases of these elements, in the same method. Most of those were relaxed by a learned potential and then loosely by DFT, which in a few left the potential's cell as it was.", "In our tests the cohesive energies of 22 transition metals missed by 0.4 eV per atom on average, and a compound carries its elements' errors in proportion.", "Without spin–orbit coupling, which lowers free atoms of Tl, Pb, Bi and Po, the cohesive energy is too high.", "A label such as Tl1 counts that element's sites, in the structure's order.", "Our list of phases has no other structure of this formula, so none was compared.", "Without spin–orbit coupling, the gap in r²SCAN+rVV10 of a compound of Pb, Bi or Po can be far wider than the real one, as it is in PbTe and Bi₂Te₃.", "With spin–orbit coupling a gap in r²SCAN+rVV10 is usually too narrow, so it needn't be nearer the real one than the gap without."], "caution": "Some of these results are doubtful; see the notes after them.", "structure": {"cell": {"a": 7.397, "b": 7.154, "c": 7.518, "alpha": 84.6, "beta": 119.62, "gamma": 120.92}, "sites": [["Tl", "1a", 0, 0, 0], ["Tl", "1a", 0.0989, 0.5302, 0.5975], ["Bi", "1a", 0.5791, 0.7577, 0.3284], ["Au", "1a", 0.3461, 0.2494, 0.8065], ["Cl", "1a", 0.1017, 1.0299, 0.4764], ["Cl", "1a", 0.1078, 0.4886, 0.1589], ["Cl", "1a", 0.5261, 0.927, -0.0195], ["Cl", "1a", 0.6139, 0.4533, 0.1449], ["Cl", "1a", 0.6289, 0.056, 0.5515], ["Cl", "1a", 0.7162, 0.5787, 0.6647]], "relaxed_in": "r²SCAN+rVV10", "before_relaxation": {"source": "a calculated one from the Alexandria database", "space_group": "P1", "cell": {"a": 7.638, "b": 7.716, "c": 7.752, "alpha": 93.21, "beta": 116.82, "gamma": 117.28}, "sites": [["Tl", "1a", 0, 0, 0], ["Tl", "1a", 0.0869, 0.4703, 0.5992], ["Bi", "1a", 0.6107, 0.7175, 0.3391], ["Au", "1a", 0.3491, 0.1812, 0.8035], ["Cl", "1a", 0.1076, 0.9657, 0.4687], ["Cl", "1a", 0.168, 0.485, 0.2034], ["Cl", "1a", 0.5318, 0.839, 0.0004], ["Cl", "1a", 0.6066, 0.3801, 0.1437], ["Cl", "1a", 0.6828, 0.0335, 0.5725], ["Cl", "1a", 0.7517, 0.5808, 0.6591]]}}, "values": {"formation_energy_eV_per_atom": -1.028, "energy_above_hull_meV_per_atom": 64, "cohesive_energy_eV_per_atom": 2.92, "band_gap_eV": 2.53, "gap_is_direct": true, "least_direct_gap_eV": 2.53, "density_g_per_cm3": 5.89, "volume_Å3_per_atom": 28.98, "magnetic_order": "none", "formation_energy_with_spin_orbit_eV_per_atom": -0.944, "band_gap_with_spin_orbit_eV": 2.33, "least_direct_gap_with_spin_orbit_eV": 2.33, "dimensions_of_bonding": 3, "is_polar": true, "nearest_neighbours_Å": {"Au–Cl": 2.3, "Bi–Cl": 2.58, "Tl–Cl": 3.09}, "neighbours": {"Tl1 and Tl2": "6 Cl at 3.09 to 3.60 Å and 1 Au at 3.19 to 3.22 Å [more Cl from 3.79 Å]", "Bi": "6 Cl at 2.58 to 2.90 Å [BiCl₆ octahedron, uneven bonds, angles 81 to 100°]", "Au": "4 Cl (2 at 2.30, 1 at 3.11 and 1 at 3.16 Å, the nearest two 174° apart) and 2 Tl at 3.19 and 3.22 Å [AuCl₄, all to one side, with angles of 85 to 174°]", "Cl1 and Cl4": "1 Au at 2.30 Å, 1 Bi at 2.86 to 2.90 Å (Au–Cl–Bi 115 to 126°) and 2 Tl at 3.28 to 3.60 Å", "Cl2 and Cl5": "1 Bi at 2.58 to 2.60 Å and 2 Tl at 3.26 to 3.38 Å", "Cl3 and Cl6": "1 Bi at 2.69 to 2.71 Å, 2 Tl at 3.09 to 3.29 Å and 1 Au at 3.11 to 3.16 Å"}, "lowest_mixture_of_other_formulas": [{"formula": "Tl2BiCl5", "space_group": "Pnma", "share_of_atoms": 0.667, "formation_energy_eV_per_atom": -1.276, "structure_is_from": "Alexandria"}, {"formula": "TlAuCl4", "space_group": "C2/c", "share_of_atoms": 0.2, "formation_energy_eV_per_atom": -0.794, "structure_is_from": "the Materials Project"}, {"formula": "BiCl3", "space_group": "Cmc2_1", "share_of_atoms": 0.067, "formation_energy_eV_per_atom": -1.23, "structure_is_from": "our own calculations"}, {"formula": "Au", "share_of_atoms": 0.067}], "energy_above_that_mixture_meV_per_atom": 64}, "notes_on_the_results": {"notes": ["DFT reaches this structure both by itself and after a learned potential has taken the relaxation's first steps. No distortion of lower symmetry was looked for, except any that an order of spins or orbitals brings, so the crystal may be unstable against one.", "The crystal's relaxation moved far from the starting structure.", "Through its 6 Cl, Tl1 shares edges with 3 Bi, and corners with 6 Tl (Tl–Cl–Tl 90 to 120°) and 4 Au. Through its 6 Cl, Tl2 shares a face with 1 Bi, an edge with 1 Au, and corners with 6 Tl (Tl–Cl–Tl 90 to 120°), 3 Bi and 2 Au. Through its 6 Cl, Bi shares a face with 1 Tl, edges with 3 Tl, and corners with 3 Tl and 4 Au. Through its 4 Cl, Au shares an edge with 1 Tl, and corners with 6 Tl and 4 Bi.", "The formation energy is relative to hcp Tl, rhombohedral Bi, fcc Au and Cl₂ molecules.", "No moments survive from a start with parallel spins.", "The band gap is direct, at the zone-boundary point k = (0, 0.5, −0.5). Here k is in the reciprocal axes of the conventional cell."], "on_the_method": {"known_error": "On compounds with a large volume per atom in our tests, it missed measured formation enthalpies by 0.06 eV per atom and volumes by 1.7% on average. Its competing phases and elements may have used any of our builds. Put on one zero, their energies agreed within 0.13 meV per atom in nine of ten, but about one magnetic run in fifty ended in another state."}}, "run_times": {"relaxation_and_ground_state": ["The learned potential PET-MAD, first guess at the structure, which DFT may not use (10 atoms): 10 s on 4 vCPUs (Intel Xeon).", "r²SCAN+rVV10 single point (10 atoms, 36 k-points, spin-polarised): 4 s on 16 vCPUs (AMD EPYC).", "r²SCAN+rVV10 single point, 2 runs (10 atoms, 3×3×3 k-mesh): 11 s and 23 s (spin-polarised) on 4 vCPUs (Intel Xeon).", "r²SCAN+rVV10 relaxation, 5 runs (10 atoms): from 3 s (3×3×3 k-mesh, 2 steps) to 29 s (150 k-points, 2 steps) on 16 vCPUs, summing to 63 s.", "r²SCAN+rVV10 single point with band energies (10 atoms, 36 k-points, bands at 156 k-points): 18 s on 16 vCPUs (Intel Xeon).", "r²SCAN+rVV10 single point with band energies, 2 runs (10 atoms, 36 k-points): 13 s (bands at 15 k-points) and 27 s (bands at 24 k-points) on 4 vCPUs (Intel Xeon).", "r²SCAN+rVV10+SOC single point with band energies, 2 runs (10 atoms, 3×3×3 k-mesh): 8 s (with a search for the band edges over many further k-points) and 15 s (bands at 14 k-points) on 16 vCPUs.", "Together these used 34 vCPU-minutes."]}}